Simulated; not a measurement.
{"formula": "Na3SiO3(OH)·H2O", "space_group": "P2_1/c", "property": "dielectric response", "method": {"name": "r²SCAN perturbation theory, at 0 K", "program": "dft"}, "notes": ["Any group that turns in the real crystal, and would add to the static permittivity, is held here in one orientation.", "The indices and the reflectance, at normal incidence, hold well below the gap and above the vibrations, and the polarisability is by Clausius and Mossotti's relation. A single permittivity is a mean over directions, and the single index and the reflectance follow from the mean electronic permittivity. The principal indices are listed lowest first, and the birefringence is their spread.", "Tensors have x along a and y in the plane of a and b, and a Born tensor is that of the atom at its site's listed position, with a row for each direction of the field. An element's sites are numbered in the structure's order.", "The listed frequencies are harmonic, at Γ and transverse, with each degenerate set given once. Stability away from Γ wasn't calculated.", "The remaining notes are on the crystal's structure and ground state.", "The gap in r²SCAN is typically 20 to 30% too narrow, by our tests."], "caution": "Some of these results are doubtful; see the notes after them.", "values": {"static_permittivity": 5.71, "electronic_permittivity": 2.33, "ionic_permittivity": 3.38, "refractive_index": 1.53, "principal_refractive_indices": [1.507, 1.526, 1.543], "birefringence": 0.036, "reflectance_below_the_gap": 0.043, "electronic_polarisability_Å3_per_formula_unit": 9.11, "static_permittivity_tensor": [[6.31, 0, -0.08], [0, 5.79, 0], [-0.08, 0, 5.01]], "electronic_permittivity_tensor": [[2.38, 0, -0.01], [0, 2.33, 0], [-0.01, 0, 2.27]], "born_charges_e": [{"site": "Na1", "mean": 1.03, "tensor": [[1.01, 0, 0.06], [0, 1.03, 0.02], [0.11, 0.01, 1.06]]}, {"site": "Na2", "mean": 1.04, "tensor": [[1.02, 0.02, 0.01], [-0.01, 1.04, 0.04], [-0.03, 0.04, 1.05]]}, {"site": "Na3", "mean": 1.04, "tensor": [[0.98, 0.01, -0.03], [-0.01, 1.08, -0.04], [-0.03, -0.03, 1.04]]}, {"site": "H1", "mean": 0.64, "tensor": [[1.21, -0.12, -0.43], [0.01, 0.24, -0.03], [-0.32, 0.01, 0.46]]}, {"site": "H2", "mean": 0.67, "tensor": [[1.05, -0.59, -0.01], [-0.51, 0.67, 0.08], [-0.1, 0.15, 0.29]]}, {"site": "H3", "mean": 0.77, "tensor": [[0.55, 0.56, 0.32], [0.43, 1.23, 0.5], [0.25, 0.53, 0.54]]}, {"site": "Si", "mean": 2.65, "tensor": [[2.62, -0.12, 0.01], [0.14, 2.67, -0.23], [0.07, 0.06, 2.67]]}, {"site": "O1", "mean": -1.26, "tensor": [[-1.78, 0.27, 0.24], [0.27, -1.02, -0.08], [0.21, -0.12, -0.98]]}, {"site": "O2", "mean": -1.67, "tensor": [[-1.84, -0.35, 0.02], [-0.33, -1.83, -0.18], [0.01, -0.15, -1.35]]}, {"site": "O3", "mean": -1.57, "tensor": [[-1.31, -0.05, -0.1], [-0.1, -1.71, -0.33], [-0.12, -0.37, -1.69]]}, {"site": "O4", "mean": -1.76, "tensor": [[-1.55, 0.04, -0.01], [-0.08, -1.81, 0.49], [0.01, 0.42, -1.92]]}, {"site": "O5", "mean": -1.57, "tensor": [[-1.94, -0.46, -0.08], [-0.49, -1.59, -0.21], [-0.06, -0.25, -1.18]]}], "infrared_active_frequencies_cm-1": [86, 104, 107, 119, 128, 145, 148, 166, 171, 173, 176, 179, 185, 193, 195, 200, 206, 207, 209, 221, 222, 223, 236, 242, 247, 250, 258, 262, 278, 283, 295, 300, 313, 370, 376, 390, 391, 473, 477, 486, 496, 510, 512, 752, 771, 834, 835, 842, 867, 894, 904, 934, 947, 962, 980, 1017, 1022, 1091, 1102, 1284, 1289, 1633, 1653, 2724, 2759, 3075, 3081, 3151, 3152], "permittivity_that_each_adds": [0.04, 0.06, 0.12, 0.12, 0.01, 0.0, 0.08, 0.02, 0.02, 0.07, 0.03, 0.01, 0.02, 0.02, 0.04, 0.08, 0.0, 0.08, 0.13, 0.0, 0.11, 0.1, 0.03, 0.06, 0.0, 0.37, 0.29, 0.3, 0.1, 0.1, 0.0, 0.01, 0.01, 0.0, 0.01, 0.08, 0.0, 0.19, 0.02, 0.04, 0.02, 0.01, 0.01, 0.06, 0.0, 0.03, 0.04, 0.0, 0.06, 0.05, 0.06, 0.03, 0.04, 0.03, 0.01, 0.0, 0.0, 0.01, 0.01, 0.0, 0.01, 0.0, 0.0, 0.03, 0.03, 0.01, 0.01, 0.03, 0.0], "other_optical_frequencies_cm-1": [80, 85, 105, 115, 122, 128, 141, 141, 147, 147, 153, 156, 165, 180, 191, 192, 193, 195, 205, 210, 217, 219, 220, 231, 231, 241, 248, 252, 257, 258, 260, 273, 283, 292, 294, 299, 372, 384, 391, 400, 479, 483, 485, 489, 500, 521, 752, 773, 831, 833, 842, 882, 910, 913, 939, 946, 966, 993, 1013, 1027, 1094, 1115, 1283, 1288, 1632, 1650, 2723, 2766, 3076, 3080, 3145, 3156], "highest_polar_longitudinal_frequency_cm-1": 3219}, "structure": {"cell": {"a": 7.826, "b": 5.939, "c": 11.108, "beta": 105.38}, "sites": [["Na", "4e", 0.0204, 0.2437, 0.0607], ["Na", "4e", 0.2459, 0.0127, 0.8331], ["Na", "4e", 0.3999, 0.1923, 0.5671], ["H", "4e", 0.0136, 0.6165, 0.1726], ["H", "4e", 0.158, 0.026, 0.285], ["H", "4e", 0.4257, 0.0944, 0.3314], ["Si", "4e", 0.3095, 0.7092, 0.636], ["O", "4e", 0.0704, 0.1511, 0.2768], ["O", "4e", 0.1892, 0.5627, 0.1084], ["O", "4e", 0.2309, 0.5126, 0.537], ["O", "4e", 0.3355, 0.6384, 0.7817], ["O", "4e", 0.4873, 0.2275, 0.3819]], "relaxed_in": "r²SCAN", "starting_structure": "a measured one from the Crystallography Open Database"}, "ground_state": {"method": "r²SCAN", "program": "dft", "energy_above_hull_meV_per_atom": 1, "magnetic_order": "none"}, "notes_on_the_results": {"notes": ["Of the 3.38 that the ions add to the mean permittivity, 0.37 comes from the vibration at 250 cm⁻¹ (kinetic energy 65% O and 27% Na), 0.30 from that at 262 cm⁻¹ (54% Na and 41% O) and 0.29 from that at 258 cm⁻¹ (61% Na and 33% O). The lowest vibration that adds 0.1 or more is at 107 cm⁻¹ (50% Na and 41% O), and adds 0.12. The polar vibrations' mean frequency, weighted by what each adds and taken over inverse squares, is 227 cm⁻¹. That leaves out those under 107 cm⁻¹, which together add only 0.09.", "The lowest optical vibration's kinetic energy is 50% Na, 38% O and 10% Si, and the highest one's 92% H.", "A proton lies in a short hydrogen bond, which harmonic vibrations describe poorly.", "The structure's symmetry forbids piezoelectricity."], "on_the_method": {"known_error": "In our tests against measurements, in r²SCAN, electronic permittivities of main-group and closed-shell compounds were typically 4% too high (65 crystals), and static ones under 20 were 4% off (85, mostly measured at room temperature), but no tested crystal was molecular or hydrogen-bonded."}}, "run_times": {"this_property": ["r²SCAN DFPT Γ-point phonons, permittivity and Born charges with their ground state (48 atoms, 24 k-points, further k-points of its own for the field's response): 2.5 min on 16 vCPUs (Intel Xeon)."]}}